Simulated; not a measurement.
{"formula": "MgIr", "space_group": "Cmmm", "property": "electric field gradients and quadrupole couplings", "method": {"name": "r²SCAN", "program": "dft", "known_error": "These runs use's own PAW data, which differ from the ground state's."}, "notes": ["The gradients are for atoms at rest. Vzz is the tensor's principal value of largest size. A coupling is the size of eQVzz/h, for the isotope's tabulated quadrupole moment Q (Stone, IAEA, INDC(NDS)-0833, 2021). A site's number counts its element's sites in the structure's order.", "Spin–orbit coupling is left out, which can move the gradients at and beside Ir. In our tests it moved some heavy elements' by next to nothing, and Bi's in Bi₂Se₃ by over half."], "caution": "Some of these results are doubtful; see the notes after them.", "structure": {"cell": {"a": 3.021, "b": 13.687, "c": 4.379}, "sites": [["Mg", "2a", 0, 0, 0], ["Mg", "4j", 0, 0.1568, 0.5], ["Ir", "2c", 0.5, 0, 0.5], ["Ir", "4i", 0, 0.3276, 0]], "relaxed_in": "r²SCAN", "starting_structure": "a calculated one from the Alexandria database"}, "values": {"sites": {"Mg1": {"Vzz_1e21_V_per_m2": -0.53, "asymmetry": 0.03, "isotope": "25Mg", "quadrupole_coupling_size_MHz": 2.56, "highest_NQR_line_MHz": 0.768}, "Mg2": {"Vzz_1e21_V_per_m2": -1.02, "asymmetry": 0.84, "isotope": "25Mg", "quadrupole_coupling_size_MHz": 4.88, "highest_NQR_line_MHz": 1.33}, "Ir1": {"Vzz_1e21_V_per_m2": -13.5, "asymmetry": 0.4, "Vzz_axis": "along a", "isotope": "191Ir", "quadrupole_coupling_size_MHz": 266, "highest_NQR_line_MHz": 137}, "Ir2": {"Vzz_1e21_V_per_m2": 1.4, "asymmetry": 0.82, "Vzz_axis": "along b", "isotope": "191Ir", "quadrupole_coupling_size_MHz": 27.6, "highest_NQR_line_MHz": 15.3}}}, "ground_state": {"method": "r²SCAN", "program": "dft", "energy_above_hull_meV_per_atom": 92, "magnetic_order": "none"}, "notes_on_the_results": {"notes": ["By Löwdin's projections in the DFT code, Ir1's d orbitals hold 8.65 electrons, and dxy + dx²−y² − (dxz + dyz)/2 − dz² is 0.00, with z along the axis of Vzz; Ir2's d orbitals hold 8.35 electrons, and dxy + dx²−y² − (dxz + dyz)/2 − dz² is +0.29, with z along the axis of Vzz. These counts move charge from anions to cations, so they compare only between sites with like neighbours, and to about 0.03 electron. A positive imbalance makes Vzz more positive, but uneven p orbitals, which aren't counted, often outweigh it.", "The gradient at Ir1 and Ir2 is less sure than the known error says.", "At Mg1 and Mg2, a coarser mesh of k-points may change the gradient by up to a quarter, or by 0.04 × 10²¹ V/m² where it is small.", "Where the asymmetry is near 1, Vzz's sign and axis say little.", "The remaining notes are on the crystal's structure and ground state.", "The crystal lies 92 meV per atom above another structure of this formula, one from the Materials Project in space group Cmce."]}, "run_times": {"this_property": ["r²SCAN single point with electric field gradients (6 atoms, 4,480 k-points): 2.2 min on 4 vCPUs (Intel Xeon).", "r²SCAN single point with electric field gradients on a coarser k-mesh as a check (6 atoms, 2,304 k-points): 73 s on 4 vCPUs (Intel Xeon).", "r²SCAN single point (6 atoms, 960 k-points): 21 s on 4 vCPUs (Intel Xeon).", "Together these used 15 vCPU-minutes."]}}